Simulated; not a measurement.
{"material": "amorphous MgAl₂O₄", "defect": "holes trapped by the film itself, singly and as a closed-shell pair", "method": "These results are calculated by density functional theory, in the hybrid HSE06 unless a key names another functional. The film is modelled by 6 periodic cells, with no surface, which were chosen from 8 for a low energy and a wide gap. First the learned potential PET-MAD-S 1.6 quenched them from the melt at about 60 K/ps, with springs to keep hot anions from pairing. r²SCAN then aged each by keeping whichever of over 100 local disturbances lowered it, and r²SCAN+rVV10 relaxed it to zero stress. Plain r²SCAN then relaxed its atoms once more. Each site is one cell, with the deepest trap that was found in it at each charge. A pair can lie elsewhere than a single carrier, or switch several bonds, so U needn't be one trap's. Our plane-wave PAW DFT code relaxed each charge at fixed volume and spin, first in r²SCAN (500 eV) from distorted starts and from the neighbouring charges' structures, and then in HSE06 (450 eV) from the best of those, at the k-point (¼, ¼, ¼), with Γ too for the band edges. Spin–orbit coupling and zero-point motion are left out. Charged cells have Kumagai and Oba's correction, and vertical levels that of Gake et al., both in our own code, with the film's dielectric constants from perturbation theory in r²SCAN, at Γ in one to three of its cells.", "known_error": "In our tests, mostly on vacancies, H and main-group guests in oxides and nitrides, a site's thermodynamic level in HSE06 moved by 0.05 eV in VASP at the same structures (root mean square), by 0.2 in a cell four times as large, and by 0.2 with 60% more starts, which moved a mean of six sites by 0.1. Most hardly moved, and a few by 1 eV or more. Those starts moved HSE06's vertical levels by 0.4 eV, and formation energies in both HSE06 and r²SCAN by 0.2, apart from two sites in Si₃N₄. Where we compared them, HSE06's gaps of such cells lay from about 1.5 eV under measured ones (SiO₂ and AlN) to about 1 over (Nb₂O₅), so whether a level near an edge is in a real film's gap isn't settled.", "check_against_measurements": "In HSE06, eleven vertical levels in amorphous oxides were 0.9 eV from measured absorption, photoemission and detrapping energies (root mean square), which misses our bar of 0.6, though an absorption also has the attraction that these leave out. The error in a change was 1.2 eV, against 2.1 for predicting none. HSE06's thermodynamic levels in two silicate glasses failed against redox potentials in melts: under 80% of pairs were in order, and changes were worse than predicting none. A melt compensates each charge and these cells don't, and the errors follow the defect's charge, by about 1 eV for each unit.", "definitions": "A level is the Fermi level at which two relaxed charges are equal in energy, whatever barrier lies between them. A vertical level keeps the atoms of its first charge, and has no attraction between electron and hole. Each method's edges are its own highest filled and lowest empty levels of the same cell with nothing added. They can be tail states, and they and the film's own traps can lie on the miscoordinated atoms that a fast quench leaves. U is the level at which a charge gains an electron less that at which it loses one. A carrier counts as spread if under about half of it lies in a sphere of 15 atoms' volume. So small a cell can't hold a shallow, hydrogen-like state. A state with no unpaired electron is spin-restricted. Each method has its own state of each charge, which is the lowest that it found, except that one with a spread carrier has to be 0.7 eV lower to count. Charges that weren't tried can be lower, as the film itself can trap further carriers. A bond is any contact within 0.45 Å of the covalent radii's sum that no third atom bridges at over 80°. An atom's spin or share is that in its Voronoi cell.", "charges_tried": ["+2", "+1", "0"], "site": "6 of 6", "the_host_cells_atoms_by_number_of_bonds_in_r2scan": {"Al": {"4": 23, "5": 6, "6": 1}, "Mg": {"4": 3, "5": 10, "6": 2}, "O": {"2": 1, "3": 36, "4": 23}}, "structure_before_relaxing_made_from_the_r2scan_host": {"lattice_angstrom": [[10.777, 0.455, 0.009], [0.46, 10.719, 0.26], [0.009, 0.255, 10.437]], "positions_angstrom": {"Al1": [5.58, 5.84, 9.17], "Al2": [3.42, 5.68, 2.55], "Al3": [3.19, 7.6, 10.4], "Al4": [10.91, 7.43, 4.45], "Al5": [8.45, 6.9, 9.33], "Al6": [9.54, 1.16, 0.2], "Al7": [2.92, 4.73, 9.94], "Al8": [7.82, 10.44, 2.09], "Al9": [3.44, 0.63, 5.79], "Al10": [1.06, 5.34, 6.93], "Al11": [5.1, 0.59, 8.4], "Al12": [5.46, 10.96, 3.28], "Al13": [1.21, 2.28, 7.05], "Al14": [6.69, 5.85, 2.71], "Al15": [5.14, 2.85, 4.36], "Al16": [1.05, 9.65, 5.52], "Al17": [4.01, 3.77, 7.15], "Al18": [10.53, 1.83, 4.26], "Al19": [8.96, 7.82, 1.98], "Al20": [1.14, 8.8, 1.33], "Al21": [8.56, 9.92, 9.48], "Al22": [2.88, 5.2, 4.97], "Al23": [10.39, 8.37, 7.39], "Al24": [2.62, 1.91, 9.52], "Al25": [9.21, 4.4, 7.42], "Al26": [1.63, 0.43, 1.91], "Al27": [6.62, 8.29, 3.85], "Al28": [11.25, 3.87, 10.9], "Al29": [7.09, 1.99, 6.51], "Al30": [5.28, 3.91, 1.31], "Mg31": [6.42, 8.4, 0.44], "Mg32": [6.76, 9.64, 7.0], "Mg33": [8.61, 10.13, 4.85], "Mg34": [3.24, 8.6, 4.04], "Mg35": [9.54, 4.7, 3.35], "Mg36": [6.44, 4.97, 5.8], "Mg37": [7.59, 2.41, 3.0], "Mg38": [1.14, 10.15, 9.04], "Mg39": [9.51, 1.0, 7.07], "Mg40": [8.37, 6.99, 5.31], "Mg41": [8.75, 4.52, 0.59], "Mg42": [4.3, 10.02, 1.06], "Mg43": [0.45, 5.89, 0.9], "Mg44": [6.89, 3.56, 8.7], "Mg45": [2.75, 2.63, 2.42], "O46": [10.46, 10.87, 4.7], "O47": [2.54, 9.39, 2.22], "O48": [1.3, 1.29, 8.51], "O49": [1.77, 8.66, 10.11], "O50": [1.33, 8.23, 4.53], "O51": [3.48, 6.61, 4.06], "O52": [3.31, 3.4, 8.81], "O53": [2.79, 4.26, 3.44], "O54": [5.02, 10.57, 7.17], "O55": [6.17, 4.46, 10.26], "O56": [7.74, 4.51, 2.29], "O57": [11.22, 9.96, 7.28], "O58": [10.61, 4.61, 1.73], "O59": [6.79, 0.56, 3.42], "O60": [9.0, 8.45, 8.53], "O61": [0.23, 3.79, 7.29], "O62": [2.77, 5.04, 6.8], "O63": [7.05, 7.43, 2.1], "O64": [9.5, 6.68, 3.57], "O65": [8.37, 9.09, 3.19], "O66": [1.2, 4.74, 10.0], "O67": [4.53, 8.32, 0.25], "O68": [2.71, 10.2, 5.5], "O69": [9.26, 2.89, 3.88], "O70": [8.2, 11.1, 6.63], "O71": [6.72, 2.97, 5.14], "O72": [2.91, 2.23, 6.52], "O73": [7.25, 8.64, 5.49], "O74": [3.59, 3.76, 0.94], "O75": [3.87, 0.73, 9.61], "O76": [3.85, 6.18, 9.47], "O77": [6.9, 10.19, 9.01], "O78": [8.41, 9.19, 0.7], "O79": [9.37, 0.44, 9.09], "O80": [1.0, 5.57, 5.15], "O81": [8.39, 5.31, 6.21], "O82": [0.62, 10.52, 1.11], "O83": [8.37, 2.8, 7.48], "O84": [9.88, 8.12, 5.76], "O85": [5.13, 9.24, 3.8], "O86": [0.14, 1.45, 6.0], "O87": [4.4, 1.28, 4.47], "O88": [6.14, 10.24, 1.61], "O89": [1.12, 1.51, 3.17], "O90": [9.79, 3.11, 10.33], "O91": [4.51, 4.16, 5.38], "O92": [5.55, 2.85, 2.65], "O93": [8.17, 1.18, 1.26], "O94": [6.62, 6.41, 4.37], "O95": [2.45, 6.37, 1.26], "O96": [9.14, 6.56, 0.51], "O97": [6.7, 7.16, 9.39], "O98": [1.72, 1.91, 0.62], "O99": [0.48, 6.57, 7.94], "O100": [3.46, 0.77, 2.1], "O101": [5.12, 5.5, 2.06], "O102": [5.79, 2.13, 7.78], "O103": [8.58, 5.16, 8.91], "O104": [5.59, 4.83, 7.69], "O105": [10.78, 8.09, 1.86]}}, "gap_in_hse06_ev": 5.0, "gap_in_r2scan_ev": 3.91, "levels": [{"charges": "+2/+1", "above_valence_edge_in_hse06_ev": 0.71, "below_conduction_edge_in_hse06_ev": 4.3, "above_valence_edge_in_r2scan_ev": -0.48}, {"charges": "+1/0", "above_valence_edge_in_hse06_ev": 0.55, "below_conduction_edge_in_hse06_ev": 4.45, "above_valence_edge_in_r2scan_ev": -0.12}, {"charges": "+2/0", "above_valence_edge_in_hse06_ev": 0.63, "below_conduction_edge_in_hse06_ev": 4.37, "above_valence_edge_in_r2scan_ev": -0.3}], "vertical_levels": [{"from_charge": "+1", "to_charge": "0", "above_valence_edge_in_hse06_ev": 2.51, "below_conduction_edge_in_hse06_ev": 2.5}], "u_by_charge_in_hse06_ev": {"+1": -0.16}, "states_in_hse06": [{"charge": "+2", "unpaired_electrons": 0, "carriers": "bound", "lowest_of_the_charges_tried_at_fermi_levels": "below 0.63 eV", "correction_included_in_hse06_ev": 0.79, "new_bonds_between_anions": ["O50–O51 at 1.47 Å"], "trapped_pairs": [{"what": "two holes, in a new bond", "mainly_on": [{"atom": "O50", "bonds": "O at 1.47, Al at 1.86, Mg at 1.99 Å"}, {"atom": "O51", "bonds": "O at 1.47, Al at 1.86, Al at 2.20 Å"}]}], "unpaired_electrons_tried_in_either_method": [0], "starts": {"HSE06": 2, "r²SCAN": 16}, "largest_force_ev_per_angstrom": 0.034, "relaxed_positions_of_atoms_that_moved_over_0.15_angstrom": {"Al2": [3.31, 5.4, 2.28], "Al4": [10.92, 7.37, 4.1], "Al10": [0.84, 5.2, 6.75], "Al16": [1.03, 10.13, 5.85], "Al18": [10.5, 1.77, 4.13], "Al22": [2.71, 4.95, 4.89], "Al30": [5.49, 4.05, 1.38], "Mg34": [3.34, 8.85, 4.04], "Mg35": [10.1, 4.69, 3.63], "Mg38": [1.04, 10.15, 9.21], "Mg39": [9.39, 1.12, 7.27], "Mg44": [6.74, 3.58, 8.67], "Mg45": [3.09, 2.57, 2.28], "O46": [10.62, 10.75, 4.56], "O49": [1.63, 8.6, 10.2], "O50": [1.9, 7.5, 4.33], "O51": [3.04, 6.6, 4.1], "O53": [2.68, 4.15, 3.35], "O55": [5.99, 4.52, 10.16], "O56": [7.34, 4.37, 2.06], "O61": [0.11, 3.63, 7.19], "O62": [2.56, 4.91, 6.68], "O64": [9.37, 6.56, 3.51], "O73": [7.42, 8.64, 5.55], "O74": [3.64, 4.04, 0.98], "O80": [0.74, 5.28, 4.92], "O84": [10.15, 8.19, 5.52], "O86": [0.18, 1.2, 5.97], "O92": [5.29, 2.79, 2.61], "O99": [0.22, 6.4, 7.77], "O101": [5.05, 5.56, 2.3], "O105": [10.81, 8.07, 2.24]}}, {"charge": "+1", "unpaired_electrons": 1, "carriers": "bound", "correction_included_in_hse06_ev": 0.23, "atoms_with_most_spin": [{"atom": "O85", "spin": 0.52, "bonds": "Al at 1.82, Al at 1.92, Mg at 2.25 Å"}, {"atom": "O88", "spin": 0.47, "bonds": "Al at 1.82, Al at 1.96, Mg at 1.96, Mg at 2.32 Å"}], "other_minima": [{"uncorrected_energy_over_this_in_hse06_ev": 0.12, "unpaired_electrons": 1}, {"uncorrected_energy_over_this_in_hse06_ev": 0.19, "unpaired_electrons": 1}, {"uncorrected_energy_over_this_in_hse06_ev": 0.31, "unpaired_electrons": 1}], "unpaired_electrons_tried_in_either_method": [1], "starts": {"HSE06": 6, "r²SCAN": 9}, "largest_force_ev_per_angstrom": 0.013, "relaxed_positions_of_atoms_that_moved_over_0.15_angstrom": {"Al12": [5.49, 11.2, 3.26], "O85": [5.25, 9.32, 3.57]}}, {"charge": "0", "unpaired_electrons": 0, "lowest_of_the_charges_tried_at_fermi_levels": "above 0.63 eV", "unpaired_electrons_tried_in_either_method": [0], "starts": {"HSE06": 2, "r²SCAN": 3}, "largest_force_ev_per_angstrom": 0.028}]}